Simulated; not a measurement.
{"series": "Wet etching by NH₃, with 3 further water molecules: M(OH)₃–OM(OH)₃", "what_changes": "the element M", "about": "These values are gathered from the members' own records, and the series may have further members that aren't given here. A pair of members is compared in the methods that have both. The methods disagree on it if two put it in opposite orders, each by more than any stated margin, and it's otherwise too close to tell if one is within that margin. Signs are counted likewise. A percentage is null where the mean size is within the margin. Agreement between methods doesn't show that they're right.", "quantities": [{"quantity": "the free-energy barrier at 25 °C, in kJ/mol, as the largest rise from the separate reactants, their complex or an intermediate", "methods_and_checks": ["Each cluster is a free molecule, whose name gives the bond that breaks after a dash, or as atoms 1 and 2 of its SMILES, and one step's rate isn't a film's etch rate. The functionals' values are def2-TZVPD single points by PySCF 2.15.1, in SMD water unless another continuum is named, on B3LYP-D4's structures, which a learned potential proposed, and with B3LYP-D4's vibrations. Any CCSD(T) is Psi4 1.11's DLPNO, with MP2's correction to the basis limit and ωB97M-V's solvation. The separate reactants are the cluster alone, and the etchant with its waters, each at 1 mol/L but for water, which is pure. Every method's barrier is along the path whose top is the lowest found by ωB97M-V, though it may start from a minimum beside that path, and every method's highest free energy is on that same path, which needn't be the lowest by the other methods. These calculations missed their check against measurements. ωB97M-V's barriers are 13 kJ/mol (17%) off on average for molecules in water, and order 49 of 53 clearly different pairs rightly, but its differences are about as far off as the measured ones are large. Against films' etch rates it's 27 kJ/mol (30%) off for Si, Ge and their compounds, and 44 (54%) too low for metals' oxides. It orders only 24 of 35 clear pairs of films rightly, and wrongly makes nitride faster than silica in dilute HF, and Ge slower than Si in H₂O₂.", {"for": ["Sn(OH)₃–OSn(OH)₃", "Ti(OH)₃–OTi(OH)₃", "Zr(OH)₃–OZr(OH)₃", "Hf(OH)₃–OHf(OH)₃"], "about": "A metal starts with at most four neighbours here, fewer than it has in many solids, and so may react far more easily than its film. Its levels include its uptake of water, which is taken to be fast, so they aren't like for like with a nonmetal's. It can take up only the case's own few waters, which it shares with any second metal, so it may still have too few."}], "members": [{"member": "Si(OH)₃–OSi(OH)₃", "note": "Associative.", "ωB97M-V": 100.2, "PBE0-D3(BJ)": 92.2, "r²SCAN-D4": 88.1, "LC-ωPBE-D3(BJ)": 100.0, "ωB97M-V in C-PCM": 100.1}, {"member": "Ge(OH)₃–OGe(OH)₃", "note": "Associative.", "ωB97M-V": 56.3, "PBE0-D3(BJ)": 56.6, "r²SCAN-D4": 43.7, "LC-ωPBE-D3(BJ)": 60.5, "ωB97M-V in C-PCM": 57.4}, {"member": "Sn(OH)₃–OSn(OH)₃", "note": "Binding first.", "ωB97M-V": 55.6, "PBE0-D3(BJ)": 52.6, "r²SCAN-D4": 58.2, "LC-ωPBE-D3(BJ)": 56.7, "ωB97M-V in C-PCM": 59.5}, {"member": "Ti(OH)₃–OTi(OH)₃", "note": "Binding first. Its record lists a doubt.", "ωB97M-V": 40.7, "PBE0-D3(BJ)": 70.6, "r²SCAN-D4": 58.4, "LC-ωPBE-D3(BJ)": 48.3, "ωB97M-V in C-PCM": 41.1}, {"member": "Zr(OH)₃–OZr(OH)₃", "note": "Binding first.", "ωB97M-V": 66.0, "PBE0-D3(BJ)": 57.5, "r²SCAN-D4": 59.5, "LC-ωPBE-D3(BJ)": 65.7, "ωB97M-V in C-PCM": 80.1}, {"member": "Hf(OH)₃–OHf(OH)₃", "note": "Binding first.", "ωB97M-V": 68.0, "PBE0-D3(BJ)": 60.1, "r²SCAN-D4": 62.1, "LC-ωPBE-D3(BJ)": 68.0, "ωB97M-V in C-PCM": 79.0}], "agreement": {"margin": 4.0, "all methods": {"on_each_member's_sign": {"agree": 6, "disagree": 0}, "on_each_pair's_order": {"agree": 5, "disagree": 4, "too_close_to_tell": 6}}, "PBE0-D3(BJ) against ωB97M-V": {"on_each_member's_sign": {"agree": 6, "disagree": 0}, "on_each_pair's_order": {"agree": 7, "disagree": 4, "too_close_to_tell": 4}, "mean_difference": 0.467, "mean_absolute_difference_as_percent_of_the_mean_size": 14.9, "mean_absolute_difference_in_changes_between_members_as_percent_of_their_mean_size": 64.4}, "r²SCAN-D4 against ωB97M-V": {"on_each_member's_sign": {"agree": 6, "disagree": 0}, "on_each_pair's_order": {"agree": 7, "disagree": 1, "too_close_to_tell": 7}, "mean_difference": -2.8, "mean_absolute_difference_as_percent_of_the_mean_size": 14.8, "mean_absolute_difference_in_changes_between_members_as_percent_of_their_mean_size": 57.0}, "LC-ωPBE-D3(BJ) against ωB97M-V": {"on_each_member's_sign": {"agree": 6, "disagree": 0}, "on_each_pair's_order": {"agree": 13, "disagree": 0, "too_close_to_tell": 2}, "mean_difference": 2.07, "mean_absolute_difference_as_percent_of_the_mean_size": 3.5, "mean_absolute_difference_in_changes_between_members_as_percent_of_their_mean_size": 15.6}, "ωB97M-V in C-PCM against ωB97M-V": {"on_each_member's_sign": {"agree": 6, "disagree": 0}, "on_each_pair's_order": {"agree": 13, "disagree": 0, "too_close_to_tell": 2}, "mean_difference": 5.07, "mean_absolute_difference_as_percent_of_the_mean_size": 7.9, "mean_absolute_difference_in_changes_between_members_as_percent_of_their_mean_size": 30.7}}}, {"quantity": "the path's highest free energy above the separate reactants at 25 °C, in kJ/mol", "methods_and_checks": ["Each cluster is a free molecule, whose name gives the bond that breaks after a dash, or as atoms 1 and 2 of its SMILES, and one step's rate isn't a film's etch rate. The functionals' values are def2-TZVPD single points by PySCF 2.15.1, in SMD water unless another continuum is named, on B3LYP-D4's structures, which a learned potential proposed, and with B3LYP-D4's vibrations. Any CCSD(T) is Psi4 1.11's DLPNO, with MP2's correction to the basis limit and ωB97M-V's solvation. The separate reactants are the cluster alone, and the etchant with its waters, each at 1 mol/L but for water, which is pure. Every method's barrier is along the path whose top is the lowest found by ωB97M-V, though it may start from a minimum beside that path, and every method's highest free energy is on that same path, which needn't be the lowest by the other methods. These calculations missed their check against measurements. ωB97M-V's barriers are 13 kJ/mol (17%) off on average for molecules in water, and order 49 of 53 clearly different pairs rightly, but its differences are about as far off as the measured ones are large. Against films' etch rates it's 27 kJ/mol (30%) off for Si, Ge and their compounds, and 44 (54%) too low for metals' oxides. It orders only 24 of 35 clear pairs of films rightly, and wrongly makes nitride faster than silica in dilute HF, and Ge slower than Si in H₂O₂.", {"for": ["Sn(OH)₃–OSn(OH)₃", "Ti(OH)₃–OTi(OH)₃", "Zr(OH)₃–OZr(OH)₃", "Hf(OH)₃–OHf(OH)₃"], "about": "A metal starts with at most four neighbours here, fewer than it has in many solids, and so may react far more easily than its film. Its levels include its uptake of water, which is taken to be fast, so they aren't like for like with a nonmetal's. It can take up only the case's own few waters, which it shares with any second metal, so it may still have too few."}], "members": [{"member": "Si(OH)₃–OSi(OH)₃", "ωB97M-V": 100.2, "PBE0-D3(BJ)": 92.2, "r²SCAN-D4": 85.2, "LC-ωPBE-D3(BJ)": 100.0, "ωB97M-V in C-PCM": 100.1}, {"member": "Ge(OH)₃–OGe(OH)₃", "ωB97M-V": 56.3, "PBE0-D3(BJ)": 56.6, "r²SCAN-D4": 36.1, "LC-ωPBE-D3(BJ)": 60.5, "ωB97M-V in C-PCM": 53.1}, {"member": "Sn(OH)₃–OSn(OH)₃", "ωB97M-V": -55.8, "PBE0-D3(BJ)": -38.0, "r²SCAN-D4": -65.7, "LC-ωPBE-D3(BJ)": -49.1, "ωB97M-V in C-PCM": -68.1}, {"member": "Ti(OH)₃–OTi(OH)₃", "ωB97M-V": 31.7, "PBE0-D3(BJ)": 50.9, "r²SCAN-D4": 36.6, "LC-ωPBE-D3(BJ)": 35.5, "ωB97M-V in C-PCM": 29.6}, {"member": "Zr(OH)₃–OZr(OH)₃", "ωB97M-V": -28.2, "PBE0-D3(BJ)": -7.7, "r²SCAN-D4": -26.2, "LC-ωPBE-D3(BJ)": -25.2, "ωB97M-V in C-PCM": -64.5}, {"member": "Hf(OH)₃–OHf(OH)₃", "ωB97M-V": -47.9, "PBE0-D3(BJ)": -26.4, "r²SCAN-D4": -44.0, "LC-ωPBE-D3(BJ)": -45.2, "ωB97M-V in C-PCM": -86.1}], "agreement": {"margin": 4.0, "all methods": {"on_each_member's_sign": {"agree": 6, "disagree": 0}, "on_each_pair's_order": {"agree": 12, "disagree": 1, "too_close_to_tell": 2}}, "PBE0-D3(BJ) against ωB97M-V": {"on_each_member's_sign": {"agree": 6, "disagree": 0}, "on_each_pair's_order": {"agree": 15, "disagree": 0}, "mean_difference": 11.9, "mean_absolute_difference_as_percent_of_the_mean_size": 27.3, "mean_absolute_difference_in_changes_between_members_as_percent_of_their_mean_size": 18.2}, "r²SCAN-D4 against ωB97M-V": {"on_each_member's_sign": {"agree": 6, "disagree": 0}, "on_each_pair's_order": {"agree": 14, "disagree": 0, "too_close_to_tell": 1}, "mean_difference": -5.72, "mean_absolute_difference_as_percent_of_the_mean_size": 17.5, "mean_absolute_difference_in_changes_between_members_as_percent_of_their_mean_size": 16.8}, "LC-ωPBE-D3(BJ) against ωB97M-V": {"on_each_member's_sign": {"agree": 6, "disagree": 0}, "on_each_pair's_order": {"agree": 14, "disagree": 0, "too_close_to_tell": 1}, "mean_difference": 3.37, "mean_absolute_difference_as_percent_of_the_mean_size": 6.4, "mean_absolute_difference_in_changes_between_members_as_percent_of_their_mean_size": 3.5}, "ωB97M-V in C-PCM against ωB97M-V": {"on_each_member's_sign": {"agree": 6, "disagree": 0}, "on_each_pair's_order": {"agree": 13, "disagree": 1, "too_close_to_tell": 1}, "mean_difference": -15.4, "mean_absolute_difference_as_percent_of_the_mean_size": 28.8, "mean_absolute_difference_in_changes_between_members_as_percent_of_their_mean_size": 26.2}}}, {"quantity": "the free energy of the whole reaction with the neutral reagent, between separate molecules with no explicit water at 25 °C, in kJ/mol", "methods_and_checks": ["Each cluster is a free molecule, whose name gives the bond that breaks after a dash, or as atoms 1 and 2 of its SMILES, and one step's rate isn't a film's etch rate. The functionals' values are def2-TZVPD single points by PySCF 2.15.1, in SMD water unless another continuum is named, on B3LYP-D4's structures, which a learned potential proposed, and with B3LYP-D4's vibrations. Any CCSD(T) is Psi4 1.11's DLPNO, with MP2's correction to the basis limit and ωB97M-V's solvation. The separate reactants are the cluster alone, and the etchant with its waters, each at 1 mol/L but for water, which is pure.", "Against eight measured equilibria, ωB97M-V's net reactions are 28 kJ/mol (109%) too favourable for the four in which HF replaces a borate's OH, and 6 (47%) off on average for the rest."], "members": [{"member": "Si(OH)₃–OSi(OH)₃", "ωB97M-V": 44.4, "PBE0-D3(BJ)": 42.4, "r²SCAN-D4": 46.5, "LC-ωPBE-D3(BJ)": 43.0, "CCSD(T)": 46.6, "ωB97M-V in C-PCM": 51.0}, {"member": "Ge(OH)₃–OGe(OH)₃", "ωB97M-V": 14.9, "PBE0-D3(BJ)": 13.9, "r²SCAN-D4": 18.5, "LC-ωPBE-D3(BJ)": 13.2, "CCSD(T)": 14.8, "ωB97M-V in C-PCM": 22.8}, {"member": "Sn(OH)₃–OSn(OH)₃", "ωB97M-V": 7.7, "PBE0-D3(BJ)": 7.1, "r²SCAN-D4": 12.5, "LC-ωPBE-D3(BJ)": 8.0, "CCSD(T)": 12.1, "ωB97M-V in C-PCM": 13.5}, {"member": "Ti(OH)₃–OTi(OH)₃", "note": "The form of [NH2][Ti]([OH])([OH])[OH] that is used has NH₃(Ti) and O(Ti) in place of the named form's NH₂(Ti) and OH(Ti), since none was found that is clearly lower by ωB97M-V.", "ωB97M-V": 25.7, "PBE0-D3(BJ)": 28.4, "r²SCAN-D4": 32.3, "LC-ωPBE-D3(BJ)": 20.9, "CCSD(T)": 6.1, "ωB97M-V in C-PCM": 36.4}, {"member": "Zr(OH)₃–OZr(OH)₃", "note": "The form of [NH2][Zr]([OH])([OH])[OH] that is used has NH₃(Zr) and O(Zr) in place of the named form's NH₂(Zr) and OH(Zr), since none was found that is clearly lower by ωB97M-V.", "ωB97M-V": 69.9, "PBE0-D3(BJ)": 67.2, "r²SCAN-D4": 69.0, "LC-ωPBE-D3(BJ)": 68.4, "CCSD(T)": 58.3, "ωB97M-V in C-PCM": 80.0}, {"member": "Hf(OH)₃–OHf(OH)₃", "ωB97M-V": 75.7, "PBE0-D3(BJ)": 75.1, "r²SCAN-D4": 79.5, "LC-ωPBE-D3(BJ)": 76.0, "CCSD(T)": 84.1, "ωB97M-V in C-PCM": 71.3}], "agreement": {"margin": 4.0, "all methods": {"on_each_member's_sign": {"agree": 6, "disagree": 0}, "on_each_pair's_order": {"agree": 11, "disagree": 3, "too_close_to_tell": 1}}, "PBE0-D3(BJ) against ωB97M-V": {"on_each_member's_sign": {"agree": 6, "disagree": 0}, "on_each_pair's_order": {"agree": 15, "disagree": 0}, "mean_difference": -0.7, "mean_absolute_difference_as_percent_of_the_mean_size": 4.0, "mean_absolute_difference_in_changes_between_members_as_percent_of_their_mean_size": 6.0}, "r²SCAN-D4 against ωB97M-V": {"on_each_member's_sign": {"agree": 6, "disagree": 0}, "on_each_pair's_order": {"agree": 15, "disagree": 0}, "mean_difference": 3.33, "mean_absolute_difference_as_percent_of_the_mean_size": 9.1, "mean_absolute_difference_in_changes_between_members_as_percent_of_their_mean_size": 8.7}, "LC-ωPBE-D3(BJ) against ωB97M-V": {"on_each_member's_sign": {"agree": 6, "disagree": 0}, "on_each_pair's_order": {"agree": 15, "disagree": 0}, "mean_difference": -1.47, "mean_absolute_difference_as_percent_of_the_mean_size": 4.2, "mean_absolute_difference_in_changes_between_members_as_percent_of_their_mean_size": 6.0}, "CCSD(T) against ωB97M-V": {"on_each_member's_sign": {"agree": 6, "disagree": 0}, "on_each_pair's_order": {"agree": 12, "disagree": 2, "too_close_to_tell": 1}, "mean_difference": -2.72, "mean_absolute_difference_as_percent_of_the_mean_size": 19.4, "mean_absolute_difference_in_changes_between_members_as_percent_of_their_mean_size": 36.3}, "ωB97M-V in C-PCM against ωB97M-V": {"on_each_member's_sign": {"agree": 6, "disagree": 0}, "on_each_pair's_order": {"agree": 14, "disagree": 1}, "mean_difference": 6.12, "mean_absolute_difference_as_percent_of_the_mean_size": 19.1, "mean_absolute_difference_in_changes_between_members_as_percent_of_their_mean_size": 17.1}}}]}